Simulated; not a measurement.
{"formula": "BaAu4Ge3", "space_group": "P4/mmm", "property": "electric field gradients and quadrupole couplings", "method": {"name": "r²SCAN", "program": "dft", "known_error": "These runs use's own PAW data, which differ from the ground state's."}, "notes": ["The gradients are for atoms at rest. Vzz is the tensor's principal value of largest size. A coupling is the size of eQVzz/h, for the isotope's tabulated quadrupole moment Q (Stone, IAEA, INDC(NDS)-0833, 2021). A site's number counts its element's sites in the structure's order.", "Spin–orbit coupling is left out, which can move the gradients at and beside Au. In our tests it moved some heavy elements' by next to nothing, and Bi's in Bi₂Se₃ by over half."], "caution": "Some of these results are doubtful; see the notes after them.", "values": {"sites": {"Ba": {"Vzz_1e21_V_per_m2": -2.84, "asymmetry": 0.0, "isotope": "137Ba", "quadrupole_coupling_size_MHz": 16.2, "highest_NQR_line_MHz": 8.09}, "Au": {"Vzz_1e21_V_per_m2": 9.41, "asymmetry": 0.15, "Vzz_axis": "at right angles to c", "isotope": "197Au", "quadrupole_coupling_size_MHz": 124, "highest_NQR_line_MHz": 62.5}, "Ge1": {"Vzz_1e21_V_per_m2": 2.73, "asymmetry": 0.0, "isotope": "73Ge", "quadrupole_coupling_size_MHz": 12.9, "highest_NQR_line_MHz": 2.16}, "Ge2": {"Vzz_1e21_V_per_m2": 5.22, "asymmetry": 0.0, "isotope": "73Ge", "quadrupole_coupling_size_MHz": 24.7, "highest_NQR_line_MHz": 4.12}}}, "structure": {"cell": {"a": 4.608, "c": 8.154}, "sites": [["Ba", "1a", 0, 0, 0], ["Au", "4i", 0, 0.5, 0.3196], ["Ge", "1b", 0, 0, 0.5], ["Ge", "2h", 0.5, 0.5, 0.1652]], "relaxed_in": "r²SCAN", "starting_structure": "a calculated one from the Alexandria database"}, "ground_state": {"method": "r²SCAN", "program": "dft", "energy_above_hull_meV_per_atom": 89, "magnetic_order": "none"}, "notes_on_the_results": {"notes": ["Among the atoms of Au, Vzz lies along 2 different directions.", "By Löwdin's projections in the DFT code, Au's d orbitals hold 9.64 electrons, and dxy + dx²−y² − (dxz + dyz)/2 − dz² is +0.01, with z along the axis of Vzz. These counts move charge from anions to cations, so they compare only between sites with like neighbours, and to about 0.03 electron. A positive imbalance makes Vzz more positive, but uneven p orbitals, which aren't counted, often outweigh it.", "The gradient at Au is less sure than the known error says. Those of linear gold(I) were 11 to 38% too small, and those of square-planar gold(III) up to 1.9 mm/s off, most of all where the measured one is near zero.", "At Ba, Ge1 and Ge2, a coarser mesh of k-points may change the gradient by up to a quarter, or by 0.04 × 10²¹ V/m² where it is small."]}, "run_times": {"this_property": ["r²SCAN single point with electric field gradients (8 atoms, 2,250 k-points): 37 s on 4 vCPUs (Intel Xeon).", "r²SCAN single point with electric field gradients on a coarser k-mesh as a check (8 atoms, 1,152 k-points): 25 s on 4 vCPUs (Intel Xeon).", "r²SCAN single point (8 atoms, 486 k-points): 21 s on 4 vCPUs (AMD EPYC).", "Together these used 5.5 vCPU-minutes."]}}